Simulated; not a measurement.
{"formula": "Ag2Au2In", "space_group": "C2/m", "property": "Mössbauer parameters", "of": {"nucleus": "197Au"}, "method": {"name": "r²SCAN", "program": "dft", "known_error": "Those of linear gold(I) were 11 to 38% too small, and those of square-planar gold(III) up to 1.9 mm/s off, most of all where the measured one is near zero."}, "notes": ["Spin–orbit coupling is left out, which can move the gradients at and beside Au and In. In our tests it moved some heavy elements' by next to nothing, and Bi's in Bi₂Se₃ by over half."], "caution": "The crystal's structure or ground state is in some doubt; see the notes after the results.", "structure": {"cell": {"a": 9.295, "b": 4.184, "c": 9.335, "beta": 88.94}, "sites": [["Ag", "4i", 0.0498, 0, 0.3516], ["Ag", "4i", 0.1495, 0, 0.0473], ["Au", "4i", 0.3509, 0, 0.451], ["Au", "4i", 0.4537, 0, 0.1502], ["In", "4i", 0.2478, 0, 0.7476]], "relaxed_in": "r²SCAN", "starting_structure": "a calculated one from the Alexandria database"}, "values": {"sites": {"Au1": {"isomer_shift_mm_per_s": null, "quadrupole_splitting_mm_per_s": -0.51, "Vzz_1e21_V_per_m2": -4.62, "asymmetry": 0.51, "Vzz_axis": "at 54° to its shortest bond (to In)"}, "Au2": {"isomer_shift_mm_per_s": null, "quadrupole_splitting_mm_per_s": -0.81, "Vzz_1e21_V_per_m2": -7.55, "asymmetry": 0.31, "Vzz_axis": "towards a neighbouring Au"}}}, "ground_state": {"method": "r²SCAN", "program": "dft", "energy_above_hull_meV_per_atom": 26, "magnetic_order": "none"}, "notes_on_the_results": {"notes": ["The parameters are for atoms at rest. Velocities are for the γ ray of 77.3 keV. The splitting has the sign of eQVzz, for the ground level's tabulated quadrupole moment Q of +547 mb (Stone, IAEA, INDC(NDS)-0833, 2021). A site's number counts its element's sites in the structure's order.", "At Au1 the isomer shift comes out as +0.88 mm/s.", "At Au2 the isomer shift comes out as +1.15 mm/s.", "By Löwdin's projections in the DFT code, Au1's d orbitals hold 9.74 electrons, and dxy + dx²−y² − (dxz + dyz)/2 − dz² is −0.02, with z along the axis of Vzz; Au2's d orbitals hold 9.74 electrons, and dxy + dx²−y² − (dxz + dyz)/2 − dz² is −0.02, with z along the axis of Vzz. These counts move charge from anions to cations, so they compare only between sites with like neighbours, and to about 0.03 electron. A positive imbalance makes Vzz more positive, but uneven p orbitals, which aren't counted, often outweigh it.", "The isomer shift is against a source in Pt, from the density at the nucleus by a straight line that is fitted to the measured shifts of 12 sites. It misses those by nearly a fifth of their range, so the shift isn't given as a value.", "The remaining notes are on the crystal's structure and ground state.", "Another structure of this formula, one from Alexandria in space group C2/c, lies 5 meV per atom below the crystal."]}, "run_times": {"this_property": ["r²SCAN single point with electric field gradients (10 atoms, 2,430 k-points): 50 s on 16 vCPUs (Intel Xeon).", "r²SCAN single point with electric field gradients on a coarser k-mesh as a check (10 atoms, 1,024 k-points): 45 s on 16 vCPUs (Intel Xeon).", "r²SCAN single point (10 atoms, 576 k-points): 17 s on 16 vCPUs (AMD EPYC).", "Together these used 30 vCPU-minutes."]}}